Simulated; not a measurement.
{"material": "Sc on CdTe(001)", "family": "semiconductors under one contact", "design": {"semiconductor": "CdTe", "face": "(001)", "contact": "Sc"}, "name": "Sc on CdTe(001)", "semiconductor": "CdTe", "semiconductor_face": "(001)", "contact": "Sc", "contact_structure": "hcp", "contact_space_group": "P6_3/mmc", "spin": "none, so any magnetic order is left out", "terminating_element": null, "segregated_element": null, "method": "Periodic cells of alternating semiconductor and contact, each with two interfaces and its own orientation of the contact, which takes the strain. The learned potential PET-MAD chose each cell's endings and arrangement. Our DFT code then relaxed all but the semiconductor's middle in r²SCAN (with that build's own PAW datasets, at 480 eV). That build's own runs of the bulk crystals set its energies and levels against tables of the crystals' lattices, energies of formation and HSE06 band edges. Those tables and the comparison with measurements were made beforehand, with older builds of our DFT code. A barrier joins r²SCAN's Fermi level to the bulk's HSE06 band edges through the electrostatic potential in that middle, with spin–orbit coupling in the valence edge. It and the interface energy are means of the cell's two interfaces. The interface energy is against the bulk semiconductor and the strained contact, whose strain energy is the learned potential's, at the chemical potentials given, which are in the middle of any range that is left free, and against the pure element for any added atoms. That with no reservoir has each cell at the potentials that favour it least, of those that the two crystals allow. A relaxation has settled once its forces are under 0.12 eV/Å and the next step promises under 0.03 eV, or once they are under 0.35 eV/Å and two steps have gained under 0.03 eV.", "check_against_measurements": {"summary": "The calculated electron barriers were compared with 84 published values, for cleanly laid metals and a few silicides on 16 semiconductors, and their difference between two semiconductors under one contact was 0.42 eV off (root mean square), or 0.38 eV without two partly finished cases. Diamond, SiC, GaN and ZnO were then set aside, as their barriers had been 0.6 to 1.2 eV off in separate checks of changing the contact, and on the other eleven it was 0.30 eV off, against 0.58 eV for predicting none, with barriers that were 0.16 eV too low on average, and nearly 0.4 eV on ZnS, ZnTe and CdTe. The difference between two contacts on one III–V crystal was worse than predicting none, and so was that between two nitrides or other such compounds on Si or Ge. On Ge, counting a later comparison, six of the seven contacts that were calculated under 0.35 eV measure 0.49 to 0.60. The ordered alloys, InAs, GaSb, AlSb, AlP, BP, BAs, BeTe, CdSe, the polar faces of CdS, compound contacts on any of these but Si and Ge, hole barriers, interface energies and the effect of changing the face are unchecked.", "properties": {"electron barrier": {"bar": "missed, with an error in a change of 0.42 eV, against a bar of 0.40 and 1.50 for predicting no change, once two partly finished cases are counted", "least_change_taken_as_resolved": "0.45 eV"}}, "failed": {"a barrier's change between two contacts on one III–V crystal": "an error in a change of 0.22 eV, against a bar of 0.40 and 0.17 for predicting no change", "a barrier's change between two nitrides or other such compounds on Si or Ge": "an error in a change of 0.36 eV, against a bar of 0.40 and 0.26 for predicting no change"}}, "notes": ["every interface is clean and at 0 K; the search lets the outer 3 to 4 Å of each crystal mix, which for a reactive metal can take up most or all of the contact, as that may be only 11 Å thick", "the search is short and can miss the lowest arrangement, and the barriers have no image lowering or band bending", "the k-mesh is shifted to leave out the zone's centre, so states at a band's very edge aren't sampled; a negative barrier means that the Fermi level lies in the band, and its size is rough", "VASP supplied the band edges' small steps from the k-mesh to the true extrema, and the spin–orbit shift"], "caution": "Some of these results are doubtful; see the notes after them.", "electron_barrier_eV": -0.03, "hole_barrier_eV": 1.28, "hse06_band_gap_eV": 1.24, "interface_energy_J_per_m2": -1.27, "interface_energy_with_no_reservoir_J_per_m2": -0.87, "values_are": "means over the cells", "cells_without_a_result": 0, "barrier_standard_error_eV": 0.14, "barrier_standard_error_is": "from the difference between a cell's two interfaces", "chemical_potentials_against_the_elements_eV": {"Cd": -0.57, "Te": -0.57, "Sc": 0.0}, "cells": [{"contact_face": "(10-10)", "contact_strains_percent": [-1.5, -5.1], "area_angstrom2": 64.6, "formula": "Cd21Sc33Te28", "electron_barrier_eV": -0.08, "hole_barrier_eV": 1.32, "interface_energy_J_per_m2": -1.43, "rough_electron_barriers_at_the_semiconductors_upper_and_lower_faces_from_the_field_in_its_middle_eV": [-0.15, -0.01], "k_mesh": [4, 4, 1], "largest_force_eV_per_angstrom": 0.103, "relaxation_settled": true, "thickest_mixed_layer_angstrom": 4.2, "contact_atoms": 33, "contact_atoms_over_3.6_angstrom_from_the_semiconductors": 12, "structure_from_the_learned_potential": {"lattice_angstrom": [[4.639, 4.639, 0.0], [-9.278, 4.639, 0.0], [-1.025, 3.527, 38.161]], "species": ["Sc", "Sc", "Sc", "Sc", "Sc", "Sc", "Sc", "Sc", "Cd", "Te", "Te", "Sc", "Te", "Te", "Te", "Sc", "Sc", "Cd", "Cd", "Te", "Te", "Te", "Cd", "Cd", "Cd", "Te", "Te", "Te", "Cd", "Cd", "Cd", "Te", "Te", "Te", "Cd", "Cd", "Cd", "Te", "Te", "Te", "Cd", "Cd", "Cd", "Te", "Te", "Te", "Cd", "Cd", "Cd", "Te", "Te", "Te", "Cd", "Cd", "Sc", "Te", "Sc", "Te", "Te", "Te", "Cd", "Te", "Sc", "Sc", "Sc", "Sc", "Sc", "Sc", "Sc", "Sc", "Sc", "Sc", "Sc", "Sc", "Sc", "Sc", "Sc", "Sc", "Sc", "Sc", "Sc", "Sc"], "cartesian_positions_angstrom": [[-2.091, 4.526, -16.402], [4.1, 3.36, -16.607], [1.6, 0.971, -16.444], [-4.354, 2.251, -16.513], [-2.384, 7.134, -14.747], [-1.762, 1.382, -14.75], [-0.081, 4.374, -14.11], [-5.042, 5.279, -14.547], [-8.081, 4.989, -13.551], [2.416, 3.114, -14.375], [-4.396, 2.561, -13.504], [-2.519, 4.317, -12.323], [-0.902, 1.841, -12.066], [-3.818, 6.884, -12.228], [-6.599, 5.197, -10.815], [-1.166, 7.099, -10.931], [-9.147, 4.566, -10.093], [-0.709, 4.324, -9.969], [-3.707, 4.664, -9.607], [-0.003, 6.822, -8.248], [0.009, 2.165, -8.238], [-4.552, 7.084, -8.169], [-2.255, 2.303, -6.539], [-2.251, 6.981, -6.502], [2.348, 2.321, -6.562], [-2.32, 4.639, -4.92], [-6.959, 4.639, -4.92], [2.32, 4.639, -4.92], [0.0, 0.0, -3.28], [0.0, 4.639, -3.28], [-4.639, 4.639, -3.28], [0.0, 2.32, -1.64], [0.0, 6.959, -1.64], [-4.639, 6.959, -1.64], [-2.32, 6.959, 0.0], [2.32, 2.32, 0.0], [-2.32, 2.32, 0.0], [-6.959, 4.639, 1.64], [2.32, 4.639, 1.64], [-2.32, 4.639, 1.64], [0.0, 4.639, 3.28], [-4.639, 4.639, 3.28], [0.0, 0.0, 3.28], [0.0, 6.959, 4.92], [-4.639, 6.959, 4.92], [0.0, 2.32, 4.92], [2.29, 2.363, 6.57], [-2.311, 2.245, 6.574], [-2.301, 7.051, 6.474], [-1.934, 4.71, 8.024], [-7.131, 4.608, 8.253], [2.037, 4.615, 8.332], [-4.99, 8.158, 9.57], [-4.223, 5.569, 9.422], [-0.148, 5.075, 10.273], [-3.679, 2.925, 10.838], [-6.458, 4.112, 11.01], [-2.261, 6.167, 12.044], [-9.11, 4.765, 12.15], [0.966, 4.105, 12.791], [-1.581, 2.46, 13.151], [-5.562, 5.154, 13.491], [-4.553, 2.284, 13.66], [3.38, 4.008, 14.581], [-2.628, 4.986, 14.671], [1.075, 1.644, 14.602], [-2.728, 8.058, 15.537], [0.38, 4.479, 15.735], [-2.006, 2.16, 15.989], [-5.238, 5.863, 16.118], [-0.005, 0.414, 17.439], [-3.552, 3.992, 17.796], [2.18, 2.899, 17.539], [-1.25, 6.289, 17.458], [-6.403, 4.504, 18.747], [-0.663, 3.389, 18.652], [-4.105, 6.905, 18.731], [1.586, 5.747, 18.815], [1.129, 1.64, 20.328], [-2.288, 5.259, 20.46], [3.409, 4.006, 20.432], [-4.588, 2.95, 20.944]]}, "structure_relaxed_in_r2scan": {"lattice_angstrom": [[4.639, 4.639, 0.0], [-9.278, 4.639, 0.0], [-0.944, 3.52, 38.203]], "species": ["Sc", "Sc", "Sc", "Sc", "Sc", "Sc", "Sc", "Sc", "Cd", "Te", "Te", "Sc", "Te", "Te", "Te", "Sc", "Sc", "Cd", "Cd", "Te", "Te", "Te", "Cd", "Cd", "Cd", "Te", "Te", "Te", "Cd", "Cd", "Cd", "Te", "Te", "Te", "Cd", "Cd", "Cd", "Te", "Te", "Te", "Cd", "Cd", "Cd", "Te", "Te", "Te", "Cd", "Cd", "Cd", "Te", "Te", "Te", "Cd", "Cd", "Sc", "Te", "Sc", "Te", "Te", "Te", "Cd", "Te", "Sc", "Sc", "Sc", "Sc", "Sc", "Sc", "Sc", "Sc", "Sc", "Sc", "Sc", "Sc", "Sc", "Sc", "Sc", "Sc", "Sc", "Sc", "Sc", "Sc"], "cartesian_positions_angstrom": [[-2.136, 4.56, -16.448], [4.024, 3.42, -16.631], [1.565, 0.989, -16.371], [-4.35, 2.272, -16.558], [-2.415, 7.273, -14.848], [-1.697, 1.421, -14.784], [-0.058, 4.441, -14.245], [-4.997, 5.308, -14.574], [-8.108, 5.064, -13.468], [2.441, 3.113, -14.301], [-4.432, 2.58, -13.557], [-2.484, 4.238, -12.377], [-1.147, 1.616, -11.947], [-3.734, 6.837, -12.231], [-6.619, 5.233, -10.757], [-1.072, 7.164, -10.945], [-9.133, 4.504, -10.082], [-0.629, 4.316, -10.101], [-3.666, 4.609, -9.671], [-0.011, 6.771, -8.212], [0.015, 2.178, -8.236], [-4.546, 7.018, -8.143], [-2.259, 2.314, -6.572], [-2.249, 6.984, -6.52], [2.332, 2.316, -6.583], [-2.32, 4.639, -4.92], [-6.959, 4.639, -4.92], [2.32, 4.639, -4.92], [0.0, 0.0, -3.28], [0.0, 4.639, -3.28], [-4.639, 4.639, -3.28], [0.0, 2.32, -1.64], [0.0, 6.959, -1.64], [-4.639, 6.959, -1.64], [-2.32, 6.959, 0.0], [2.32, 2.32, 0.0], [-2.32, 2.32, 0.0], [-6.959, 4.639, 1.64], [2.32, 4.639, 1.64], [-2.32, 4.639, 1.64], [0.0, 4.639, 3.28], [-4.639, 4.639, 3.28], [0.0, 0.0, 3.28], [0.0, 6.959, 4.92], [-4.639, 6.959, 4.92], [0.0, 2.32, 4.92], [2.284, 2.38, 6.598], [-2.318, 2.249, 6.6], [-2.303, 7.053, 6.494], [-1.935, 4.717, 8.004], [-7.11, 4.621, 8.228], [2.022, 4.624, 8.335], [-4.972, 8.167, 9.538], [-4.242, 5.56, 9.423], [-0.219, 5.094, 10.335], [-3.726, 2.943, 10.834], [-6.483, 4.096, 11.034], [-2.294, 6.196, 12.105], [-9.121, 4.807, 12.094], [0.974, 4.15, 12.774], [-1.567, 2.492, 13.206], [-5.568, 5.245, 13.454], [-4.58, 2.309, 13.702], [3.407, 3.911, 14.526], [-2.655, 4.941, 14.686], [1.057, 1.603, 14.595], [-2.753, 7.989, 15.559], [0.337, 4.4, 15.678], [-2.073, 2.065, 16.029], [-5.277, 5.809, 16.146], [0.053, 0.395, 17.428], [-3.524, 4.008, 17.821], [2.171, 2.952, 17.537], [-1.209, 6.283, 17.411], [-6.382, 4.475, 18.794], [-0.676, 3.367, 18.627], [-4.104, 6.902, 18.74], [1.57, 5.744, 18.885], [1.142, 1.69, 20.313], [-2.218, 5.277, 20.454], [3.44, 4.034, 20.447], [-4.529, 2.956, 20.964]]}}, {"contact_face": "(10-10)", "contact_strains_percent": [3.9, 0.0], "area_angstrom2": 107.6, "formula": "Cd35Sc48Te44", "electron_barrier_eV": 0.08, "hole_barrier_eV": 1.16, "interface_energy_J_per_m2": -1.27, "rough_electron_barriers_at_the_semiconductors_upper_and_lower_faces_from_the_field_in_its_middle_eV": [-0.32, 0.48], "depth_of_the_deepest_atom_whose_bonding_differs_from_the_bulks_angstrom": 4.9, "k_mesh": [4, 4, 1], "largest_force_eV_per_angstrom": 0.044, "relaxation_settled": true, "thickest_mixed_layer_angstrom": 4.4, "contact_atoms": 48, "contact_atoms_over_3.6_angstrom_from_the_semiconductors": 13, "structure_from_the_learned_potential": {"lattice_angstrom": [[4.639, 9.278, 0.0], [-9.278, 4.639, 0.0], [0.685, 2.262, 35.878]], "species": ["Sc", "Sc", "Sc", "Sc", "Sc", "Sc", "Te", "Te", "Cd", "Sc", "Sc", "Te", "Sc", "Sc", "Sc", "Sc", "Sc", "Te", "Te", "Te", "Te", "Cd", "Cd", "Cd", "Cd", "Sc", "Sc", "Te", "Te", "Te", "Te", "Te", "Cd", "Cd", "Cd", "Cd", "Cd", "Te", "Te", "Te", "Te", "Te", "Cd", "Cd", "Cd", "Cd", "Cd", "Te", "Te", "Te", "Te", "Te", "Cd", "Cd", "Cd", "Cd", "Cd", "Te", "Te", "Te", "Te", "Te", "Cd", "Cd", "Cd", "Cd", "Cd", "Te", "Te", "Te", "Te", "Te", "Cd", "Cd", "Cd", "Cd", "Cd", "Te", "Te", "Te", "Te", "Te", "Cd", "Cd", "Cd", "Sc", "Sc", "Te", "Sc", "Te", "Cd", "Sc", "Te", "Cd", "Te", "Te", "Te", "Sc", "Sc", "Sc", "Sc", "Sc", "Te", "Sc", "Sc", "Sc", "Sc", "Sc", "Sc", "Sc", "Sc", "Sc", "Sc", "Sc", "Sc", "Sc", "Sc", "Sc", "Sc", "Sc", "Sc", "Sc", "Sc", "Sc", "Sc", "Sc", "Sc"], "cartesian_positions_angstrom": [[1.79, 9.705, -15.681], [-2.631, 11.883, -15.786], [-6.016, 5.57, -15.601], [-1.37, 3.528, -15.507], [-4.32, 8.931, -15.508], [0.263, 6.304, -15.473], [0.283, 8.423, -13.64], [-4.243, 11.195, -13.606], [-5.36, 7.135, -13.44], [0.575, 2.359, -13.421], [-3.873, 4.533, -13.348], [-2.583, 2.032, -13.192], [2.414, 5.173, -13.232], [-2.341, 7.449, -13.237], [-1.117, 10.83, -13.154], [3.249, 8.702, -12.954], [-7.188, 4.39, -12.826], [-0.66, 5.058, -12.715], [-6.958, 7.686, -11.086], [2.517, 6.795, -10.836], [-2.32, 9.176, -10.9], [-3.917, 6.121, -10.797], [0.065, 0.901, -10.691], [-5.063, 3.494, -10.676], [-3.276, 12.287, -10.24], [0.384, 4.949, -9.988], [-4.886, 9.342, -9.744], [-0.144, 2.564, -8.336], [-4.648, 7.003, -8.136], [0.061, 11.276, -8.36], [-0.127, 7.035, -8.256], [-4.515, 11.365, -7.843], [2.12, 6.971, -6.545], [-2.442, 2.356, -6.593], [-2.303, 6.953, -6.504], [-1.984, 11.6, -6.518], [-7.112, 6.945, -6.595], [2.32, 9.278, -4.92], [-2.32, 4.639, -4.92], [-2.32, 9.278, -4.92], [-6.959, 4.639, -4.92], [-6.959, 9.278, -4.92], [-4.639, 9.278, -3.28], [0.0, 0.0, -3.28], [0.0, 4.639, -3.28], [0.0, 9.278, -3.28], [-4.639, 4.639, -3.28], [-4.639, 11.598, -1.64], [0.0, 2.32, -1.64], [0.0, 6.959, -1.64], [0.0, 11.598, -1.64], [-4.639, 6.959, -1.64], [-2.32, 6.959, 0.0], [-2.32, 11.598, 0.0], [-6.959, 6.959, 0.0], [2.32, 6.959, 0.0], [-2.32, 2.32, 0.0], [-2.32, 9.278, 1.64], [-6.959, 4.639, 1.64], [-6.959, 9.278, 1.64], [2.32, 9.278, 1.64], [-2.32, 4.639, 1.64], [0.0, 4.639, 3.28], [0.0, 9.278, 3.28], [-4.639, 4.639, 3.28], [-4.639, 9.278, 3.28], [0.0, 0.0, 3.28], [0.0, 6.959, 4.92], [0.0, 11.598, 4.92], [-4.639, 6.959, 4.92], [-4.639, 11.598, 4.92], [0.0, 2.32, 4.92], [-7.012, 6.918, 6.53], [2.332, 7.002, 6.503], [-2.302, 2.336, 6.519], [-2.319, 6.867, 6.542], [-2.285, 11.518, 6.564], [-6.931, 9.326, 8.101], [-7.044, 4.594, 8.161], [-2.442, 9.21, 8.329], [-2.106, 4.555, 8.378], [2.371, 9.369, 8.369], [-4.764, 7.254, 8.983], [-0.02, 7.987, 9.432], [-4.548, 12.338, 9.4], [0.258, 4.931, 9.966], [-2.155, 2.314, 10.31], [-5.011, 2.58, 10.635], [-6.049, 5.274, 10.823], [0.848, 2.279, 10.874], [2.888, 6.208, 10.936], [-2.895, 10.274, 11.058], [-4.309, 7.793, 12.004], [0.213, 7.239, 12.142], [-1.508, 4.425, 12.411], [-3.218, 12.785, 12.51], [1.914, 9.896, 12.549], [-0.636, 11.403, 13.613], [0.885, 2.886, 13.784], [-3.805, 5.417, 13.858], [-2.12, 8.344, 13.889], [4.063, 9.2, 14.229], [2.567, 6.034, 14.278], [-2.175, 2.617, 14.775], [-3.685, 10.98, 14.768], [-5.284, 8.042, 14.777], [-0.548, 5.745, 14.834], [-6.741, 4.898, 14.849], [0.907, 8.606, 14.898], [0.178, 1.518, 16.694], [-4.466, 3.707, 16.618], [3.256, 7.546, 16.839], [-1.366, 9.95, 16.584], [1.707, 4.527, 16.759], [-2.937, 6.839, 16.59], [1.759, 10.242, 17.563], [-2.977, 12.609, 17.533], [0.094, 7.248, 17.703], [-4.425, 9.512, 17.606], [-1.371, 4.197, 17.554], [-5.984, 6.491, 17.491], [4.041, 9.178, 19.655], [-0.568, 11.316, 19.58], [2.537, 5.991, 19.611], [-2.253, 8.398, 19.526], [0.917, 2.985, 19.57], [-3.659, 5.324, 19.503]]}, "structure_relaxed_in_r2scan": {"lattice_angstrom": [[4.639, 9.278, 0.0], [-9.278, 4.639, 0.0], [0.717, 2.224, 35.812]], "species": ["Sc", "Sc", "Sc", "Sc", "Sc", "Sc", "Te", "Te", "Cd", "Sc", "Sc", "Te", "Sc", "Sc", "Sc", "Sc", "Sc", "Te", "Te", "Te", "Te", "Cd", "Cd", "Cd", "Cd", "Sc", "Sc", "Te", "Te", "Te", "Te", "Te", "Cd", "Cd", "Cd", "Cd", "Cd", "Te", "Te", "Te", "Te", "Te", "Cd", "Cd", "Cd", "Cd", "Cd", "Te", "Te", "Te", "Te", "Te", "Cd", "Cd", "Cd", "Cd", "Cd", "Te", "Te", "Te", "Te", "Te", "Cd", "Cd", "Cd", "Cd", "Cd", "Te", "Te", "Te", "Te", "Te", "Cd", "Cd", "Cd", "Cd", "Cd", "Te", "Te", "Te", "Te", "Te", "Cd", "Cd", "Cd", "Sc", "Sc", "Te", "Sc", "Te", "Cd", "Sc", "Te", "Cd", "Te", "Te", "Te", "Sc", "Sc", "Sc", "Sc", "Sc", "Te", "Sc", "Sc", "Sc", "Sc", "Sc", "Sc", "Sc", "Sc", "Sc", "Sc", "Sc", "Sc", "Sc", "Sc", "Sc", "Sc", "Sc", "Sc", "Sc", "Sc", "Sc", "Sc", "Sc", "Sc"], "cartesian_positions_angstrom": [[1.747, 9.724, -15.702], [-2.557, 11.767, -15.998], [-5.996, 5.48, -15.597], [-1.352, 3.549, -15.501], [-4.291, 8.972, -15.54], [0.405, 6.269, -15.524], [0.294, 8.374, -13.632], [-4.166, 11.251, -13.69], [-5.395, 7.125, -13.483], [0.564, 2.482, -13.344], [-3.924, 4.512, -13.332], [-2.548, 2.037, -13.162], [2.522, 5.189, -13.242], [-2.381, 7.55, -13.236], [-1.086, 10.83, -13.301], [3.197, 8.682, -13.014], [-7.228, 4.391, -12.844], [-0.71, 5.099, -12.746], [-6.964, 7.673, -11.068], [2.551, 6.76, -10.84], [-2.348, 9.278, -10.897], [-3.908, 6.126, -10.815], [0.032, 0.851, -10.701], [-5.087, 3.443, -10.734], [-3.274, 12.303, -10.211], [0.369, 4.94, -10.029], [-4.901, 9.343, -9.712], [-0.154, 2.549, -8.349], [-4.671, 6.962, -8.122], [0.049, 11.263, -8.366], [-0.112, 7.028, -8.248], [-4.558, 11.375, -7.801], [2.105, 6.971, -6.549], [-2.457, 2.367, -6.619], [-2.312, 6.956, -6.533], [-2.007, 11.592, -6.538], [-7.127, 6.95, -6.61], [2.32, 9.278, -4.92], [-2.32, 4.639, -4.92], [-2.32, 9.278, -4.92], [-6.959, 4.639, -4.92], [-6.959, 9.278, -4.92], [-4.639, 9.278, -3.28], [0.0, 0.0, -3.28], [0.0, 4.639, -3.28], [0.0, 9.278, -3.28], [-4.639, 4.639, -3.28], [-4.639, 11.598, -1.64], [0.0, 2.32, -1.64], [0.0, 6.959, -1.64], [0.0, 11.598, -1.64], [-4.639, 6.959, -1.64], [-2.32, 6.959, 0.0], [-2.32, 11.598, 0.0], [-6.959, 6.959, 0.0], [2.32, 6.959, 0.0], [-2.32, 2.32, 0.0], [-2.32, 9.278, 1.64], [-6.959, 4.639, 1.64], [-6.959, 9.278, 1.64], [2.32, 9.278, 1.64], [-2.32, 4.639, 1.64], [0.0, 4.639, 3.28], [0.0, 9.278, 3.28], [-4.639, 4.639, 3.28], [-4.639, 9.278, 3.28], [0.0, 0.0, 3.28], [0.0, 6.959, 4.92], [0.0, 11.598, 4.92], [-4.639, 6.959, 4.92], [-4.639, 11.598, 4.92], [0.0, 2.32, 4.92], [-7.022, 6.902, 6.577], [2.326, 7.013, 6.512], [-2.3, 2.33, 6.557], [-2.322, 6.901, 6.55], [-2.285, 11.561, 6.576], [-6.902, 9.355, 8.109], [-7.026, 4.579, 8.201], [-2.527, 9.256, 8.29], [-2.135, 4.58, 8.37], [2.295, 9.36, 8.373], [-4.736, 7.091, 8.905], [-0.186, 7.988, 9.483], [-4.592, 12.405, 9.373], [0.25, 4.931, 9.972], [-2.13, 2.323, 10.344], [-5.008, 2.575, 10.674], [-6.028, 5.326, 11.049], [0.86, 2.29, 10.757], [2.889, 6.186, 10.91], [-2.956, 10.388, 11.044], [-4.2, 7.787, 11.896], [0.372, 7.232, 12.155], [-1.484, 4.428, 12.404], [-3.284, 12.844, 12.595], [2.096, 9.898, 12.604], [-0.622, 11.409, 13.603], [0.817, 2.644, 13.697], [-3.794, 5.4, 13.844], [-2.079, 8.308, 13.811], [4.041, 9.056, 14.581], [2.682, 6.072, 14.388], [-2.188, 2.627, 14.798], [-3.618, 10.901, 14.715], [-5.361, 7.981, 14.606], [-0.488, 5.708, 14.822], [-6.706, 4.896, 14.852], [0.848, 8.636, 14.888], [0.245, 1.648, 16.717], [-4.487, 3.677, 16.699], [3.081, 7.446, 17.015], [-1.343, 9.992, 16.594], [1.687, 4.523, 16.818], [-2.955, 6.862, 16.506], [1.872, 10.22, 17.466], [-3.139, 12.623, 17.377], [-0.009, 7.27, 17.67], [-4.398, 9.482, 17.514], [-1.357, 4.213, 17.518], [-5.969, 6.56, 17.424], [4.105, 9.216, 19.606], [-0.494, 11.154, 19.559], [2.649, 5.839, 19.657], [-2.262, 8.385, 19.523], [0.91, 2.94, 19.624], [-3.566, 5.33, 19.448]]}}, {"contact_face": "(0001)", "contact_strains_percent": [-1.5, -5.2], "area_angstrom2": 107.6, "formula": "Cd34Sc84Te42", "electron_barrier_eV": -0.1, "hole_barrier_eV": 1.34, "interface_energy_J_per_m2": -1.12, "rough_electron_barriers_at_the_semiconductors_upper_and_lower_faces_from_the_field_in_its_middle_eV": [-0.15, -0.05], "k_mesh": [4, 2, 1], "largest_force_eV_per_angstrom": 0.042, "relaxation_settled": true, "thickest_mixed_layer_angstrom": 3.8, "contact_atoms": 84, "contact_atoms_over_3.6_angstrom_from_the_semiconductors": 46, "structure_from_the_learned_potential": {"lattice_angstrom": [[4.639, 4.639, 0.0], [-13.917, 9.278, 0.0], [-5.457, 4.92, 42.754]], "species": ["Sc", "Sc", "Sc", "Sc", "Sc", "Sc", "Sc", "Sc", "Sc", "Sc", "Sc", "Sc", "Sc", "Te", "Te", "Sc", "Sc", "Sc", "Sc", "Sc", "Sc", "Sc", "Sc", "Cd", "Te", "Te", "Cd", "Cd", "Te", "Sc", "Te", "Sc", "Sc", "Cd", "Te", "Te", "Te", "Te", "Te", "Cd", "Cd", "Cd", "Cd", "Cd", "Te", "Te", "Te", "Te", "Te", "Cd", "Cd", "Cd", "Cd", "Cd", "Te", "Te", "Te", "Te", "Te", "Cd", "Cd", "Cd", "Cd", "Cd", "Te", "Te", "Te", "Te", "Te", "Cd", "Cd", "Cd", "Cd", "Cd", "Te", "Te", "Te", "Te", "Te", "Cd", "Cd", "Cd", "Cd", "Cd", "Te", "Te", "Te", "Te", "Te", "Cd", "Sc", "Cd", "Cd", "Sc", "Sc", "Cd", "Te", "Te", "Cd", "Te", "Sc", "Sc", "Sc", "Sc", "Sc", "Sc", "Sc", "Sc", "Sc", "Te", "Te", "Te", "Sc", "Sc", "Sc", "Sc", "Sc", "Sc", "Sc", "Sc", "Sc", "Sc", "Sc", "Sc", "Sc", "Sc", "Sc", "Sc", "Sc", "Sc", "Sc", "Sc", "Sc", "Sc", "Sc", "Sc", "Sc", "Sc", "Sc", "Sc", "Sc", "Sc", "Sc", "Sc", "Sc", "Sc", "Sc", "Sc", "Sc", "Sc", "Sc", "Sc", "Sc", "Sc", "Sc", "Sc", "Sc", "Sc", "Sc", "Sc"], "cartesian_positions_angstrom": [[-3.023, 5.448, -16.091], [-6.836, 9.283, -16.057], [0.072, 4.672, -16.067], [3.25, 3.865, -16.071], [0.902, 1.588, -16.061], [-7.592, 12.438, -16.034], [-0.599, 7.675, -16.048], [-2.202, 2.384, -16.038], [-6.05, 6.155, -15.985], [-9.979, 10.064, -15.999], [-3.668, 8.505, -15.959], [-9.152, 6.961, -15.928], [-8.145, 10.624, -13.676], [-0.36, 2.882, -13.683], [-4.293, 6.74, -13.556], [1.793, 5.268, -13.556], [-13.617, 9.064, -13.421], [-4.996, 9.755, -13.383], [-7.328, 7.384, -13.337], [-1.35, 6.037, -13.363], [-11.18, 11.497, -13.342], [-3.671, 3.718, -13.301], [-10.453, 8.265, -13.27], [-6.552, 4.414, -13.11], [-7.151, 9.41, -11.185], [2.911, 4.314, -11.081], [0.372, 6.402, -10.995], [-8.79, 6.459, -10.942], [-11.724, 9.697, -10.963], [-8.674, 11.865, -10.794], [-2.16, 4.539, -10.858], [-0.234, 2.21, -10.823], [-4.849, 4.776, -10.059], [-9.295, 9.253, -8.811], [-4.686, 7.093, -8.498], [-0.078, 7.233, -8.276], [-9.193, 6.652, -8.11], [-0.049, 2.404, -8.118], [-9.253, 11.856, -7.994], [-6.874, 11.582, -6.451], [-2.5, 6.928, -6.637], [-6.737, 6.931, -6.559], [2.187, 2.327, -6.484], [-2.395, 2.335, -6.563], [-11.598, 9.278, -4.92], [-2.32, 9.278, -4.92], [-6.959, 9.278, -4.92], [2.32, 4.639, -4.92], [-2.32, 4.639, -4.92], [-4.639, 9.278, -3.28], [0.0, 4.639, -3.28], [-4.639, 4.639, -3.28], [-9.278, 9.278, -3.28], [0.0, 0.0, -3.28], [-9.278, 6.959, -1.64], [-0.0, 6.959, -1.64], [-4.639, 6.959, -1.64], [-9.278, 11.598, -1.64], [-0.0, 2.32, -1.64], [-2.32, 6.959, 0.0], [2.32, 2.32, 0.0], [-2.32, 2.32, 0.0], [-6.959, 6.959, 0.0], [-6.959, 11.598, 0.0], [-2.32, 9.278, 1.64], [2.32, 4.639, 1.64], [-2.32, 4.639, 1.64], [-6.959, 9.278, 1.64], [-11.598, 9.278, 1.64], [0.0, 4.639, 3.28], [-9.278, 9.278, 3.28], [0.0, 0.0, 3.28], [-4.639, 4.639, 3.28], [-4.639, 9.278, 3.28], [-0.0, 6.959, 4.92], [-9.278, 11.598, 4.92], [-0.0, 2.32, 4.92], [-4.639, 6.959, 4.92], [-9.278, 6.959, 4.92], [2.326, 2.297, 6.507], [-6.993, 7.065, 6.546], [-6.967, 11.595, 6.567], [-2.327, 2.286, 6.499], [-2.32, 6.876, 6.559], [-6.876, 4.652, 8.11], [-11.522, 9.309, 8.188], [-1.855, 4.538, 8.193], [-7.383, 9.335, 8.289], [2.616, 4.632, 8.229], [-4.806, 9.233, 9.103], [0.433, 4.434, 9.985], [-0.535, 1.453, 10.428], [-10.994, 11.889, 10.536], [-11.792, 8.859, 10.878], [-2.608, 4.196, 10.902], [-8.433, 10.385, 10.917], [-4.367, 6.539, 10.936], [-0.256, 7.058, 10.998], [-6.94, 4.752, 10.977], [-9.546, 6.946, 11.166], [0.602, 2.59, 12.848], [-9.752, 11.784, 13.138], [-5.856, 7.777, 13.274], [-2.684, 7.085, 13.279], [-5.057, 4.642, 13.306], [-6.742, 10.995, 13.446], [0.41, 5.855, 13.469], [-8.936, 8.692, 13.472], [-8.236, 5.545, 13.5], [3.184, 5.195, 13.69], [-11.785, 9.352, 13.69], [-2.089, 4.151, 13.704], [-4.58, 6.52, 15.921], [-0.756, 2.596, 15.956], [-5.351, 9.587, 15.951], [-2.214, 8.796, 15.95], [-9.116, 13.448, 16.002], [-7.645, 7.289, 15.965], [-11.493, 11.098, 16.034], [-3.829, 3.348, 16.061], [-8.409, 10.386, 16.081], [-1.439, 5.727, 16.088], [-10.687, 8.008, 16.13], [1.632, 4.798, 16.16], [-3.543, 10.118, 18.639], [-5.092, 4.7, 18.651], [-5.858, 7.796, 18.653], [-2.768, 7.026, 18.657], [0.32, 6.239, 18.714], [3.42, 5.454, 18.674], [-12.03, 9.326, 18.683], [-1.998, 3.911, 18.66], [1.069, 3.115, 18.702], [-9.74, 11.682, 18.69], [-6.622, 10.882, 18.714], [-8.942, 8.57, 18.717], [-2.241, 8.808, 21.352], [-3.789, 3.39, 21.37], [-4.558, 6.486, 21.347], [-1.468, 5.708, 21.371], [1.624, 4.93, 21.389], [-9.2, 13.448, 21.392], [-10.744, 8.031, 21.384], [-0.701, 2.611, 21.38], [-11.523, 11.124, 21.39], [-8.432, 10.358, 21.379], [-5.329, 9.577, 21.363], [-7.648, 7.258, 21.363], [-3.558, 10.129, 24.06], [-5.081, 4.711, 24.026], [-5.869, 7.796, 24.065], [-2.775, 7.014, 24.033], [0.316, 6.25, 24.086], [3.427, 5.469, 24.096], [-12.042, 9.332, 24.114], [-1.991, 3.92, 24.075], [1.091, 3.135, 24.084], [-9.746, 11.673, 24.1], [-6.642, 10.877, 24.036], [-8.953, 8.559, 24.044]]}, "structure_relaxed_in_r2scan": {"lattice_angstrom": [[4.639, 4.639, 0.0], [-13.917, 9.278, 0.0], [-5.453, 4.938, 42.667]], "species": ["Sc", "Sc", "Sc", "Sc", "Sc", "Sc", "Sc", "Sc", "Sc", "Sc", "Sc", "Sc", "Sc", "Te", "Te", "Sc", "Sc", "Sc", "Sc", "Sc", "Sc", "Sc", "Sc", "Cd", "Te", "Te", "Cd", "Cd", "Te", "Sc", "Te", "Sc", "Sc", "Cd", "Te", "Te", "Te", "Te", "Te", "Cd", "Cd", "Cd", "Cd", "Cd", "Te", "Te", "Te", "Te", "Te", "Cd", "Cd", "Cd", "Cd", "Cd", "Te", "Te", "Te", "Te", "Te", "Cd", "Cd", "Cd", "Cd", "Cd", "Te", "Te", "Te", "Te", "Te", "Cd", "Cd", "Cd", "Cd", "Cd", "Te", "Te", "Te", "Te", "Te", "Cd", "Cd", "Cd", "Cd", "Cd", "Te", "Te", "Te", "Te", "Te", "Cd", "Sc", "Cd", "Cd", "Sc", "Sc", "Cd", "Te", "Te", "Cd", "Te", "Sc", "Sc", "Sc", "Sc", "Sc", "Sc", "Sc", "Sc", "Sc", "Te", "Te", "Te", "Sc", "Sc", "Sc", "Sc", "Sc", "Sc", "Sc", "Sc", "Sc", "Sc", "Sc", "Sc", "Sc", "Sc", "Sc", "Sc", "Sc", "Sc", "Sc", "Sc", "Sc", "Sc", "Sc", "Sc", "Sc", "Sc", "Sc", "Sc", "Sc", "Sc", "Sc", "Sc", "Sc", "Sc", "Sc", "Sc", "Sc", "Sc", "Sc", "Sc", "Sc", "Sc", "Sc", "Sc", "Sc", "Sc", "Sc", "Sc"], "cartesian_positions_angstrom": [[-3.019, 5.444, -16.088], [-6.808, 9.221, -16.057], [0.068, 4.655, -16.057], [3.254, 3.85, -16.089], [0.878, 1.598, -16.062], [-7.589, 12.422, -16.061], [-0.573, 7.64, -16.058], [-2.2, 2.38, -16.039], [-6.031, 6.112, -15.933], [-9.986, 10.052, -15.985], [-3.633, 8.479, -15.883], [-9.151, 6.94, -15.871], [-8.114, 10.617, -13.698], [-0.396, 2.869, -13.688], [-4.312, 6.708, -13.49], [1.81, 5.269, -13.559], [-13.604, 9.029, -13.453], [-5.016, 9.764, -13.362], [-7.33, 7.354, -13.325], [-1.363, 6.035, -13.36], [-11.17, 11.498, -13.345], [-3.62, 3.68, -13.318], [-10.456, 8.307, -13.246], [-6.558, 4.394, -13.086], [-7.185, 9.328, -11.189], [2.928, 4.306, -11.095], [0.396, 6.436, -11.016], [-8.728, 6.394, -10.934], [-11.738, 9.737, -10.964], [-8.626, 11.846, -10.865], [-2.168, 4.554, -10.842], [-0.312, 2.218, -10.863], [-4.886, 4.822, -10.105], [-9.299, 9.272, -8.888], [-4.682, 7.137, -8.464], [-0.093, 7.279, -8.272], [-9.225, 6.678, -8.094], [-0.046, 2.431, -8.119], [-9.252, 11.888, -8.022], [-6.912, 11.584, -6.478], [-2.497, 6.921, -6.657], [-6.767, 6.937, -6.584], [2.209, 2.322, -6.524], [-2.396, 2.34, -6.602], [-11.598, 9.278, -4.92], [-2.32, 9.278, -4.92], [-6.959, 9.278, -4.92], [2.32, 4.639, -4.92], [-2.32, 4.639, -4.92], [-4.639, 9.278, -3.28], [0.0, 4.639, -3.28], [-4.639, 4.639, -3.28], [-9.278, 9.278, -3.28], [0.0, 0.0, -3.28], [-9.278, 6.959, -1.64], [0.0, 6.959, -1.64], [-4.639, 6.959, -1.64], [-9.278, 11.598, -1.64], [0.0, 2.32, -1.64], [-2.32, 6.959, 0.0], [2.32, 2.32, 0.0], [-2.32, 2.32, 0.0], [-6.959, 6.959, 0.0], [-6.959, 11.598, 0.0], [-2.32, 9.278, 1.64], [2.32, 4.639, 1.64], [-2.32, 4.639, 1.64], [-6.959, 9.278, 1.64], [-11.598, 9.278, 1.64], [0.0, 4.639, 3.28], [-9.278, 9.278, 3.28], [0.0, 0.0, 3.28], [-4.639, 4.639, 3.28], [-4.639, 9.278, 3.28], [0.0, 6.959, 4.92], [-9.278, 11.598, 4.92], [0.0, 2.32, 4.92], [-4.639, 6.959, 4.92], [-9.278, 6.959, 4.92], [2.329, 2.265, 6.515], [-6.988, 7.063, 6.576], [-6.96, 11.555, 6.594], [-2.332, 2.324, 6.521], [-2.322, 6.896, 6.597], [-6.93, 4.664, 8.135], [-11.652, 9.274, 8.157], [-1.882, 4.566, 8.216], [-7.42, 9.323, 8.301], [2.551, 4.626, 8.138], [-4.861, 9.19, 9.212], [0.436, 4.367, 10.005], [-0.372, 1.227, 10.252], [-10.941, 11.928, 10.513], [-11.673, 8.863, 10.893], [-2.516, 4.164, 10.984], [-8.421, 10.417, 11.014], [-4.315, 6.616, 10.989], [-0.172, 7.02, 11.088], [-6.843, 4.752, 11.022], [-9.493, 6.888, 11.222], [0.492, 2.45, 12.714], [-9.732, 11.904, 13.12], [-5.848, 7.794, 13.313], [-2.648, 7.073, 13.338], [-5.028, 4.637, 13.345], [-6.735, 11.018, 13.507], [0.409, 5.572, 13.468], [-8.929, 8.721, 13.517], [-8.204, 5.563, 13.554], [3.196, 5.26, 13.85], [-11.784, 9.332, 13.704], [-2.123, 4.149, 13.788], [-4.558, 6.506, 15.944], [-0.686, 2.644, 16.021], [-5.353, 9.603, 15.978], [-2.197, 8.804, 15.986], [-9.039, 13.477, 16.023], [-7.641, 7.331, 15.982], [-11.452, 11.118, 16.013], [-3.825, 3.284, 16.105], [-8.41, 10.418, 16.164], [-1.404, 5.694, 16.156], [-10.666, 8.023, 16.209], [1.701, 4.792, 16.301], [-3.566, 10.164, 18.577], [-5.1, 4.722, 18.648], [-5.869, 7.825, 18.632], [-2.78, 7.051, 18.656], [0.314, 6.242, 18.788], [3.42, 5.486, 18.757], [-12.029, 9.368, 18.678], [-2.011, 3.911, 18.67], [1.059, 3.13, 18.781], [-9.769, 11.736, 18.715], [-6.65, 10.912, 18.787], [-8.942, 8.618, 18.786], [-2.239, 8.818, 21.29], [-3.793, 3.402, 21.356], [-4.544, 6.49, 21.339], [-1.47, 5.717, 21.345], [1.628, 4.939, 21.385], [-9.179, 13.464, 21.408], [-10.73, 8.043, 21.342], [-0.715, 2.63, 21.366], [-11.512, 11.124, 21.412], [-8.424, 10.374, 21.381], [-5.311, 9.568, 21.348], [-7.622, 7.253, 21.352], [-3.575, 10.146, 24.024], [-5.1, 4.732, 23.956], [-5.876, 7.818, 24.029], [-2.782, 7.04, 23.963], [0.299, 6.269, 24.06], [3.418, 5.494, 24.05], [-12.04, 9.344, 24.08], [-2.003, 3.938, 24.038], [1.066, 3.146, 24.026], [-9.764, 11.709, 24.087], [-6.654, 10.901, 23.927], [-8.964, 8.586, 23.933]]}}], "notes_on_the_results": {"notes": ["in cells 1, 2 and 3 the two interfaces together are rich in the semiconductor's anions, as the search could choose among a face's endings and add atoms; a real contact with fewer to draw on could have another barrier", "at electron barriers under 0.12 eV the Fermi level is inside r²SCAN's own conduction band, whose electrons may hold the barrier up", "in all of its cells the two crystals have mixed, so the interface isn't abrupt: the barrier there is that of the mixed layer found, and not of the contact's own crystal and face, and the interface energy includes the heat of that reaction, as far as this thin cell and short search let it go", "the search could add or remove atoms at the chemical potentials given, as if from a reservoir, and the interface energy includes what that gained; had the two crystals been their only source, with pure elements left over, the same cells would give −0.87 J/m², or less if those elements reacted in turn", "the calculated gap is 0.2 to 0.4 eV narrower than the measured one"]}, "run_times": ["structure search with the learned potential PET-MAD, 3 runs (82 to 160 atoms): 452 to 668 s each on 16 vCPUs (AMD EPYC, Intel Xeon).", "r²SCAN relaxation of a contact's cell in our DFT code (82 atoms): 232 s on 16 vCPUs (Intel Xeon).", "r²SCAN single point of a contact's cell in our DFT code (82 atoms): 153 s on 16 vCPUs (Intel Xeon).", "r²SCAN single point of the bulk semiconductor in our DFT code (2 atoms): 3 s on 16 vCPUs (AMD EPYC).", "r²SCAN single points of the bulk references in our DFT code (2 atoms): 3 s on 8 vCPUs (AMD EPYC).", "r²SCAN single points of the bulk references in our DFT code, 3 runs (2 to 3 atoms): 3 to 6 s each on 16 vCPUs (AMD EPYC).", "r²SCAN relaxation of a contact's cell in our DFT code, 2 runs (127 to 160 atoms): 163 to 366 s each on 32 vCPUs (AMD EPYC, Intel Xeon).", "r²SCAN single point of a contact's cell in our DFT code, 2 runs (127 to 160 atoms): 121 to 160 s each on 32 vCPUs (Intel Xeon)."]}